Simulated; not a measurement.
{"formula": "Zr6SnBi2", "space_group": "P-62m", "property": "surface energy and work function", "of": {"face": "(1 0 -1 0)", "termination": "Zr, with Bi at 0.45 Å beneath it as cut"}, "method": {"name": "r²SCAN on a slab", "program": "dft", "known_error": "In our r²SCAN tests, work functions were 0.2 eV too low on average and up to 0.7 (37 faces of 16 crystals), and five elements' mean surface energies within 21% of measurement; compounds' are untested."}, "notes": ["The surface stress is rough: in our test on one face of a metal, it went from 0.8 to 1.9 N/m with the mesh and the thickness.", "The cut breaks 18.9 Zr–Bi (2.96 to 3.13 Å) and 12.6 Zr–Zr (3.39 Å) bonds per nm², for the two new faces together.", "The slab is bare and stoichiometric. A learned potential (PET-OMat) chose its cut and starting positions, from which r²SCAN relaxed it. A reconstruction may have been missed, and no other thickness was tried.", "The values leave out spin–orbit coupling."], "values": {"surface_energy_J_per_m2": 1.37, "work_function_eV": 3.64, "tensile_surface_stress_averaged_over_directions_N_per_m": 1.1, "outer_atoms_move_out_from_slab_middle_A": {"Zr": -0.33}}, "structure": {"cell": {"a": 7.765, "c": 4.088}, "sites": [["Zr", "3f", 0.4008, 0, 0], ["Zr", "3g", 0.7494, 0, 0.5], ["Sn", "1a", 0, 0, 0], ["Bi", "2d", "1/3", "2/3", 0.5]], "relaxed_in": "r²SCAN", "starting_structure": "a calculated one from the Alexandria database", "slab": {"atoms": 18, "thickness_A": 13.4, "surface_cell": {"a": 4.09, "b": 7.76, "gamma": 90.0}}}, "ground_state": {"method": "r²SCAN", "program": "dft", "energy_above_hull_meV_per_atom": 9, "magnetic_order": "none"}, "run_times": {"this_property": ["The learned potential PET-OMat, first guess at the structure, which DFT may not use (9 atoms): 8 s on 4 vCPUs (AMD EPYC).", "The learned potential PET-OMat, screening and relaxations of candidate slabs, 3 runs (at most 112 atoms): from 25 s (1 face) to 3.5 min (10 faces) on 16 vCPUs, summing to 5.3 min.", "r²SCAN relaxation in a fixed cell, 3 runs (cell with vacuum): from 47 s (27 atoms, 25 k-points, 6 steps) to 62 s (27 atoms, 27 k-points, 7 steps) on 16 vCPUs (Intel Xeon), summing to 2.8 min.", "r²SCAN single point, 3 runs (cell with vacuum): from 22 s (27 atoms, 49 k-points) to 67 s (18 atoms, 98 k-points) on 16 vCPUs, summing to 2.1 min.", "r²SCAN single point, 3 runs (9 atoms): from 84 s (784 k-points) to 4.2 min (1,190 k-points) on 4 vCPUs (Intel Xeon), summing to 9.3 min.", "Together these used 3.4 vCPU-hours.", "These runs were for 3 cuts of its faces together."]}}